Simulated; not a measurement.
{"material": "amorphous Si₇₂B₁₂Al₉Y₇ oxide", "family": "silicate glasses and oxynitrides", "design": {"base": "Si", "second": "B", "second_percent": 12, "third": "Al", "third_percent": 9, "fourth": "Y", "fourth_percent": 7, "nitrogen": 0}, "nominal_atomic_percent": {"Al": 3.15, "B": 4.2, "O": 65.03, "Si": 25.17, "Y": 2.45}, "method": "One cell of this glass, which learned potentials quenched from the melt and DFT then relaxed. One cell's values scatter about the glass's. Springs kept the hot anions from pairing. So fast a quench leaves more disorder than a real glass has, and the composition may really crystallise or unmix. VASP then calculated the cells in r²SCAN+rVV10 at one k-point, without spin. A cell counts as relaxed if no force is over 0.15 eV/Å. A learned potential proposes how the ions follow a strain or a field, and directions in which it slides are pinned. That can leave one cell's modulus a fifth too high. The moduli are Voigt's averages, an upper bound. Neighbours are counted within 1.32 times the cation's usual distance to its three nearest anions, and their means are over the cations. The mean bond length averages each kind of bond's median. The formation energy is from the elements' crystals and molecules, whose runs had their own cutoff and k-meshes, with no correction. The electrons' responses are plain r²SCAN's. The spectrum is of independent electrons on a finer mesh, with the empty bands raised by HSE06's shift. Tauc's line is fitted where α is 30,000 to 200,000 per cm, and no gap is given where it ends well below the cells' lowest transitions. The index is at 633 nm, from ε∞ in a finite field, with that spectrum's dispersion.", "check_against_measurements": {"summary": "Against measurements on dense films and bulk glasses of oxides and oxynitrides, this method's mean error, and its root-mean-square error in a change, were: density 1% low and 5% (45 cases); Young's modulus 18% low and 21% (29 cases); index 1% high and 3% (34 cases); dielectric constant κ 3% low and 37% (76 cases); Tauc gap 13% low and 23% (31 cases, and 1 with no value). Over amorphous materials of all sorts, they were 1% high and 2% for 50 bond lengths, and 1% high and 13% for 53 coordination numbers. No formation energy or thermal conductivity was compared.", "properties": {"density": {"bar": "met", "least_change_taken_as_resolved": "12%"}, "Young's modulus": {"bar": "missed, with an error in a change of 21% (23% among films), against a bar of 11% and 64% for predicting no change", "least_change_taken_as_resolved": "26%"}, "refractive index": {"bar": "missed, with an error in a change of 4.1% among films, against a bar of 3.5% and 19% for predicting no change", "least_change_taken_as_resolved": "7%"}, "dielectric constant κ": {"bar": "missed, with an error in a change of 37% (45% among films), against a bar of 15% and 90% for predicting no change", "least_change_taken_as_resolved": "45%"}, "Tauc gap": {"bar": "missed, with an error in a change of 23%, against a bar of 9% and 39% for predicting no change", "least_change_taken_as_resolved": "26%"}, "mean bond length": {"bar": "missed, with an error in a change of 2.7% among films, against a bar of 2% and 22% for predicting no change", "least_change_taken_as_resolved": "4%"}, "mean coordination number": {"bar": "missed, with an error in a change of 13% (15% among films), against a bar of 10% and 69% for predicting no change", "least_change_taken_as_resolved": "17%"}}}, "atoms_in_the_cell": {"Al": 3, "B": 4, "O": 65, "Si": 25, "Y": 3}, "density_g_per_cm3": 2.433, "youngs_modulus_gpa": 68.948, "mean_coordination": 4.086, "mean_bond_length_angstrom": 1.701, "formation_energy_ev_per_atom": -3.022, "static_dielectric_constant": 4.568, "refractive_index": 1.505, "tauc_gap_ev": 6.757, "bulk_modulus_gpa": 38.43, "shear_modulus_gpa": 28.705, "electronic_dielectric_constant": 2.24, "hse06_gap_between_levels_at_gamma_ev": 6.225, "failures": [], "structure_from_the_learned_potential": {"cubic_cell_side_angstrom": 11.405, "positions_angstrom": {"Al": [[9.499, 9.793, 4.946], [4.101, 9.855, 6.365], [5.528, 10.333, 1.767]], "B": [[4.326, 7.522, 4.878], [7.26, 8.199, 1.398], [11.047, 1.757, 10.318], [10.175, 10.849, 10.212]], "O": [[7.565, 9.293, 8.184], [3.655, 10.535, 2.533], [2.831, 10.066, 5.084], [4.328, 2.126, 10.376], [2.839, 1.026, 0.851], [4.39, 8.105, 6.104], [1.595, 8.973, 2.976], [9.885, 4.896, 8.353], [7.244, 7.272, 6.495], [10.657, 0.567, 10.854], [5.833, 4.305, 7.162], [1.756, 3.139, 7.554], [5.554, 5.472, 2.499], [11.278, 1.898, 8.976], [8.329, 9.02, 1.088], [10.725, 6.414, 10.244], [5.819, 7.222, 8.62], [3.383, 4.24, 0.385], [3.139, 1.634, 3.406], [0.906, 10.358, 8.94], [9.482, 10.987, 9.049], [10.578, 9.97, 2.053], [11.244, 9.974, 4.569], [1.94, 3.514, 4.936], [9.42, 5.963, 5.908], [6.774, 1.235, 4.949], [10.033, 2.702, 2.055], [11.22, 4.205, 6.244], [8.003, 0.083, 6.95], [1.405, 6.048, 0.574], [7.731, 1.63, 2.569], [3.449, 10.917, 10.214], [5.298, 0.107, 0.521], [5.431, 10.905, 6.531], [10.219, 9.645, 10.85], [11.274, 2.84, 11.107], [8.773, 11.124, 4.171], [8.555, 7.088, 8.819], [1.204, 3.689, 1.773], [4.034, 4.392, 9.179], [8.093, 2.795, 0.226], [1.176, 0.084, 2.738], [4.47, 6.167, 4.837], [6.011, 8.71, 1.402], [3.002, 9.991, 7.7], [2.386, 5.46, 6.732], [7.905, 4.3, 2.34], [3.799, 1.932, 5.948], [2.963, 5.465, 2.671], [6.371, 10.854, 3.13], [10.502, 5.002, 1.039], [8.458, 3.596, 6.654], [7.577, 6.883, 1.662], [9.869, 9.777, 6.739], [6.291, 1.887, 7.389], [4.071, 8.2, 3.71], [5.928, 4.172, 11.066], [7.433, 6.079, 4.19], [4.423, 3.719, 4.094], [8.38, 5.19, 10.568], [2.406, 1.048, 8.561], [7.445, 3.297, 9.092], [10.696, 7.631, 1.112], [8.88, 8.231, 4.61], [0.593, 0.856, 6.627]], "Si": [[6.582, 0.598, 6.403], [7.151, 5.686, 2.653], [1.024, 1.718, 7.883], [7.459, 0.476, 3.673], [4.411, 3.819, 10.637], [4.03, 0.698, 11.185], [11.11, 3.503, 1.17], [2.419, 10.83, 8.973], [3.306, 2.67, 4.638], [2.244, 4.875, 1.345], [8.272, 6.921, 5.282], [9.378, 5.9, 9.503], [8.419, 2.857, 1.827], [2.669, 0.547, 2.371], [7.088, 3.359, 7.512], [11.203, 6.298, 0.378], [7.238, 7.701, 8.083], [0.396, 10.1, 3.054], [7.459, 3.867, 10.599], [9.748, 4.641, 6.766], [9.927, 9.037, 0.905], [8.731, 10.334, 7.793], [4.336, 5.193, 3.489], [3.014, 9.412, 3.607], [1.452, 4.229, 6.327]], "Y": [[0.749, 10.207, 6.668], [4.096, 2.534, 7.914], [4.499, 5.996, 7.42]]}}, "structure_relaxed_by_dft": {"cubic_cell_side_angstrom": 11.334, "positions_angstrom": {"Al": [[9.436, 9.752, 4.905], [4.07, 9.832, 6.291], [5.477, 10.251, 1.758]], "B": [[4.309, 7.467, 4.861], [7.19, 8.124, 1.361], [10.986, 1.752, 10.258], [10.169, 10.76, 10.15]], "O": [[7.49, 9.285, 8.148], [3.626, 10.434, 2.461], [2.803, 10.001, 5.011], [4.344, 2.137, 10.304], [2.829, 1.025, 0.807], [4.351, 8.077, 6.076], [1.562, 8.893, 2.913], [9.848, 4.886, 8.278], [7.189, 7.258, 6.454], [10.656, 0.545, 10.803], [5.736, 4.307, 7.095], [1.72, 3.122, 7.487], [5.509, 5.404, 2.492], [11.15, 1.914, 8.906], [8.252, 8.957, 1.046], [10.703, 6.38, 10.192], [5.787, 7.189, 8.601], [3.39, 4.199, 0.45], [3.18, 1.586, 3.366], [0.906, 10.254, 8.923], [9.45, 10.927, 9.005], [10.472, 9.926, 2.044], [11.18, 9.911, 4.545], [1.934, 3.442, 4.885], [9.386, 5.989, 5.869], [6.724, 1.281, 4.904], [9.969, 2.63, 2.058], [11.126, 4.164, 6.143], [7.975, 0.158, 6.927], [1.415, 5.999, 0.618], [7.627, 1.57, 2.482], [3.5, 10.847, 10.123], [5.312, 0.131, 0.536], [5.438, 10.821, 6.455], [10.199, 9.547, 10.774], [11.229, 2.833, 11.044], [8.706, 11.085, 4.149], [8.535, 7.087, 8.751], [1.21, 3.623, 1.814], [3.992, 4.408, 9.158], [8.086, 2.765, 0.176], [1.167, 0.088, 2.695], [4.476, 6.113, 4.85], [5.937, 8.629, 1.376], [2.981, 9.994, 7.621], [2.338, 5.445, 6.647], [7.854, 4.236, 2.314], [3.744, 1.83, 5.944], [2.931, 5.402, 2.744], [6.283, 10.746, 3.159], [10.441, 4.949, 1.065], [8.37, 3.622, 6.57], [7.524, 6.811, 1.628], [9.782, 9.705, 6.693], [6.214, 1.903, 7.345], [4.041, 8.114, 3.674], [5.919, 4.18, 11.03], [7.388, 6.024, 4.163], [4.434, 3.652, 4.133], [8.359, 5.19, 10.504], [2.346, 1.071, 8.573], [7.382, 3.338, 9.008], [10.615, 7.567, 1.151], [8.792, 8.211, 4.53], [0.586, 0.798, 6.594]], "Si": [[6.543, 0.628, 6.357], [7.106, 5.623, 2.627], [0.981, 1.704, 7.834], [7.375, 0.471, 3.642], [4.402, 3.824, 10.603], [4.052, 0.704, 11.103], [11.051, 3.451, 1.194], [2.409, 10.773, 8.934], [3.303, 2.59, 4.625], [2.24, 4.823, 1.4], [8.208, 6.907, 5.234], [9.355, 5.893, 9.434], [8.363, 2.796, 1.789], [2.663, 0.534, 2.322], [7.006, 3.378, 7.435], [11.143, 6.247, 0.411], [7.192, 7.688, 8.045], [0.38, 10.039, 3.023], [7.436, 3.871, 10.524], [9.678, 4.636, 6.691], [9.852, 8.969, 0.898], [8.675, 10.306, 7.754], [4.326, 5.124, 3.523], [2.985, 9.321, 3.546], [1.425, 4.194, 6.247]], "Y": [[0.743, 10.074, 6.643], [4.032, 2.546, 7.885], [4.434, 6.005, 7.415]]}}, "run_times": ["melt and quench on the learned potential PET-MAD-S 1.6 (with VASP's single points, to correct its pressure), 6 runs (100 to 103 atoms): 4,561 to 7,177 s each on 4 vCPUs (AMD EPYC, Intel Xeon).", "r²SCAN+rVV10 relaxation in VASP, 6 runs (100 to 103 atoms): 313 to 926 s each on 16 vCPUs (AMD EPYC).", "r²SCAN response to a field in VASP, 4 runs (100 to 103 atoms): 845 to 1,879 s each on 16 vCPUs (AMD EPYC, Intel Xeon).", "r²SCAN+rVV10 force constants in VASP, 4 runs (100 to 103 atoms): 627 to 889 s each on 16 vCPUs (AMD EPYC).", "r²SCAN+rVV10 elastic constants in VASP, 6 runs (100 to 103 atoms): 819 to 2,569 s each on 16 vCPUs (AMD EPYC, Intel Xeon).", "HSE06 levels in VASP, 4 runs (100 to 103 atoms): 186 to 209 s each on 16 vCPUs (AMD EPYC).", "r²SCAN optical spectrum in VASP, 4 runs (100 to 103 atoms): 501 to 785 s each on 16 vCPUs (AMD EPYC).", "r²SCAN response to a field in VASP (again, by damped steps, as the Born charges had missed their sum rule) (103 atoms): 2,459 s on 16 vCPUs (AMD EPYC)."]}